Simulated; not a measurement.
{"formula": "TaMnRuGe", "space_group": "F-43m", "property": "relaxed structure and formation energy", "method": {"name": "r²SCAN", "program": "dft", "known_error": "On alloys and other crystals with few anions or none in our tests, it missed measured formation enthalpies by 0.05 eV per atom and volumes by 1.5% on average. Its competing phases and elements may have used one too. Put on one zero, their energies agreed within 0.13 meV per atom in nine of ten, but about one magnetic run in fifty ended in another state."}, "notes": ["A learned potential took the relaxation's first steps, and DFT finished it. No distortion of lower symmetry was looked for, except any that an order of spins or orbitals brings, so the crystal may be unstable against one.", "The values with spin–orbit coupling rest on a further run, with no atom moved. All the others leave it out.", "The hull is built from a list of measured and predicted phases of these elements, in the same method. Most of those were relaxed by a learned potential and then loosely by DFT, which in a few left the potential's cell as it was.", "In our tests the cohesive energies of 22 transition metals missed by 0.4 eV per atom on average, and a compound carries its elements' errors in proportion.", "Our list of phases has no other structure of this formula, so none was compared.", "In an intermetallic compound, boride, carbide or silicide of a transition metal, the gap in r²SCAN can be too wide as well as too narrow."], "caution": "Some of these results are doubtful; see the notes after them.", "values": {"formation_energy_eV_per_atom": -0.276, "energy_above_hull_meV_per_atom": 96, "cohesive_energy_eV_per_atom": 5.62, "band_gap_eV": 0.05, "gap_is_direct": false, "least_direct_gap_eV": 0.56, "density_g_per_cm3": 12.36, "volume_Å3_per_atom": 13.76, "magnetic_order": "none", "formation_energy_with_spin_orbit_eV_per_atom": -0.278, "band_gap_with_spin_orbit_eV": 0.0, "dimensions_of_bonding": 3, "is_polar": false, "nearest_neighbours_Å": {"Mn–Ge": 2.61, "Ta–Mn": 2.61, "Ta–Ru": 2.61}, "neighbours": {"Ta": "4 Ru at 2.61 Å, 4 Mn at 2.61 Å and 6 Ge at 3.02 Å", "Mn": "4 Ta at 2.61 Å, 4 Ge at 2.61 Å and 6 Ru at 3.02 Å", "Ru": "4 Ta at 2.61 Å, 4 Ge at 2.61 Å and 6 Mn at 3.02 Å", "Ge": "4 Mn at 2.61 Å, 4 Ru at 2.61 Å and 6 Ta at 3.02 Å"}, "lowest_mixture_of_other_formulas": [{"formula": "Ta2Ru3Ge2", "space_group": "R3m", "share_of_atoms": 0.38, "formation_energy_eV_per_atom": -0.469, "structure_is_from": "OQMD"}, {"formula": "TaMnGe", "space_group": "P-62m", "share_of_atoms": 0.293, "formation_energy_eV_per_atom": -0.337, "structure_is_from": "the Materials Project"}, {"formula": "TaMnRu2", "space_group": "Fm-3m", "share_of_atoms": 0.174, "formation_energy_eV_per_atom": -0.396, "structure_is_from": "the Materials Project"}, {"formula": "Mn5Ge2", "space_group": "Ibam", "share_of_atoms": 0.152, "formation_energy_eV_per_atom": -0.169, "structure_is_from": "the Materials Project"}], "energy_above_that_mixture_meV_per_atom": 96}, "structure": {"cell": {"a": 6.038}, "sites": [["Ta", "4a", 0, 0, 0], ["Mn", "4c", 0.25, 0.25, 0.25], ["Ru", "4d", 0.75, 0.75, 0.75], ["Ge", "4b", 0.5, 0.5, 0.5]], "relaxed_in": "r²SCAN", "before_relaxation": {"source": "a calculated one from the Open Quantum Materials Database", "space_group": "F-43m", "cell": {"a": 6.084}, "sites": [["Ta", "4a", 0, 0, 0], ["Mn", "4c", 0.25, 0.25, 0.25], ["Ru", "4d", 0.75, 0.75, 0.75], ["Ge", "4b", 0.5, 0.5, 0.5]]}}, "notes_on_the_results": {"notes": ["With a gap as narrow as this crystal's, r²SCAN can put the wrong valley lowest, as it does in Ge.", "The formation energy is relative to bcc Ta, antiferromagnetic δ-Mn (lower in r²SCAN than its usual form), hcp Ru and diamond Ge.", "This is the lowest state found from five collinear starts. With the two compared states relaxed and with the full k-points, the best magnetic state is antiferromagnetic, with moments of up to 3.0 μB, and lies 279 meV per Mn higher.", "The band gap is indirect, from Γ to X. The least direct gap lies at X.", "With spin–orbit coupling any gap is at most 0.02 eV."]}, "run_times": {"relaxation_and_ground_state": ["The learned potential PET-OMat, first guess at the structure, which DFT may not use (4 atoms): 9 s on 4 vCPUs (AMD EPYC).", "r²SCAN single point, 9 runs: from 5 s (4 atoms, 8×8×8 k-mesh) to 42 s (8 atoms, 768 k-points, spin-polarised) on 4 vCPUs (AMD EPYC), summing to 2.4 min.", "r²SCAN relaxation, 2 runs (4 atoms, 4 steps): 7 s (9×9×9 k-mesh) and 19 s (16×16×16 k-mesh) on 4 vCPUs (AMD EPYC).", "r²SCAN relaxation (8 atoms, 294 k-points, spin-polarised, 8 steps): 19 s on 16 vCPUs (AMD EPYC).", "r²SCAN single point, 2 runs (4 atoms, spin-polarised, light settings): 14 s (9×9×9 k-mesh) and 17 s (1,024 k-points) on 4 vCPUs (AMD EPYC).", "r²SCAN single point with band energies, 3 runs (4 atoms, 9×9×9 k-mesh): from 6 s (bands at 12 k-points) to 10 s (bands at 132 k-points) on 4 vCPUs (AMD EPYC), summing to 22 s.", "r²SCAN+SOC single point with band energies (4 atoms, 8×8×8 k-mesh, bands at 8 k-points): 10 s on 4 vCPUs (AMD EPYC).", "Together these used 21 vCPU-minutes."]}}